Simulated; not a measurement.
{"material": "amorphous SiO₂/largely crystalline HfO₂ with an oxide layer of Pb", "family": "dipole layers between amorphous silica and largely crystalline hafnia", "design": {"dopant": "Pb", "codopant": null, "share": 50}, "added_cations_1e14_per_cm2": {"Pb": 7.26}, "method": "Learned potentials made this structure. NEP89 quenched the two films, and PET-MAD relaxed them, and then, with every mass set to 25 u, melted the middle of the stack at 5000 K, held it at 3200 K for 4.5 ps, cooled it to 1400 K in 9 ps and then to 100 K, and relaxed it. r²SCAN at 500 eV (PAW, Γ point, dipole correction) then relaxed it for up to 12 steps, towards 0.12 eV/Å. Atoms tagged 0 stayed where the potentials put them, and those tagged 2 moved as one body. The undoped stacks' and crystalline oxides' values were calculated beforehand in the DFT code, with the same PAW files. A threshold shift is the vacuum step of a blank, which is the same stack with a layer of HfO₂, less this stack's.", "check_against_measurements": "This method missed its check: for six elements, differences between mean shifts were 0.32 V off, where 0.25 was allowed and predicting no change gives 0.44. That supports a large change's direction, and not its size. The other quantities are unchecked. No measured shift was compared for Pb.", "limits": "There is no silicon channel, gate metal or fixed charge, and the layer was put at the interface by hand. The potentials have no explicit long-range electrostatics. PET-MAD's energies favour large dipoles more than r²SCAN's do, so it probably exaggerates differences between layers. The slab's free faces can set its gap. The melt's height is fixed by an assumed volume for each oxide, which the added thickness mostly repeats.", "note": "This is one small glass. Its step scatters from glass to glass by 0.6 to 1.2 V, depending on the layer, so only the mean of many is a prediction. A state's shares are as the DFT code divides it among the atoms, and another division would give other shares.", "zero_of_the_shifts": "The blank only adds HfO₂ to HfO₂, which should shift nothing, yet its vacuum step lies 0.26 ± 0.05 V from that of the stack with no layer, for an unknown cause. So the zero of these shifts is unsure by about that much, and those from the blank were mostly more negative than the measured ones.", "threshold_shift_of_all_cells_V": {"mean": -0.876, "standard_error": 0.071, "cells": 128, "mean_from_the_stack_with_no_layer": -0.611}, "r2SCAN": {"vacuum_step_hafnia_less_silica_eV": -0.245, "slab_gap_eV": 3.414, "highest_filled_state_shares": {"O": 0.76, "Si": 0.01, "Hf": 0.05, "Pb": 0.19}, "lowest_empty_state_shares": {"O": 0.42, "Si": 0.02, "Hf": 0.04, "Pb": 0.53}, "threshold_shift_V": -1.256, "largest_force_left_eV_per_angstrom": 0.167, "dopants": {"Pb": {"effective_coordination_number": 3.15, "oxygen_bond_angstrom": 2.333, "share_of_its_oxygens_on_Si": 0.55, "share_of_its_oxygens_on_Hf": 0.6}}, "Si_O_Si_bridges": 41, "oxygens_on_one_Si": 14, "O_O_bonds": 0}, "structure_from_the_learned_potentials": {"cell_angstrom": [10.5, 10.5, 30.0], "elements": "O Si O O O O Si O O O Si O O O Si O O Si O Si O Si O O O Si O Si Si O Si Si O O O O Si O O O O O Si O O O O O Si Si Si Si O O O O O O O O Si O O Si Si Si O O Si O Si O O Hf O Hf Hf Hf Hf O Hf O Hf Hf O O Hf O Hf O Hf O Hf O O Hf O O O Hf O Hf O O O O O O O O O O Hf O O O O O O O O O O O Hf Hf Hf O Hf O O Hf O O O O Hf O Hf O Hf O O O Pb O Pb Pb O O O O Pb O O Pb Pb Pb O Pb", "tags": "0101000010011010010001010111010000100011110111101101010110111110100100111122112212211212121122221111122122211221212221111222122111121211122221211111111111111111", "positions_angstrom": [[2.121, 7.28, 5.385], [6.476, 8.713, 10.106], [10.264, 1.556, 8.12], [1.536, 8.12, 16.286], [2.691, 8.242, 7.875], [8.355, 8.876, 6.94], [4.831, 10.38, 6.269], [0.05, 10.174, 6.159], [9.123, 2.412, 14.413], [6.27, 8.581, 8.508], [0.687, 0.964, 6.896], [1.004, 6.886, 12.689], [1.416, 2.413, 10.025], [10.127, 7.461, 5.756], [0.721, 6.246, 11.269], [0.096, 8.623, 8.172], [5.405, 4.219, 6.535], [6.043, 5.688, 10.21], [1.073, 3.748, 7.725], [0.381, 2.865, 8.879], [3.674, 9.359, 5.69], [8.855, 4.532, 10.691], [3.021, 3.514, 5.862], [7.751, 9.612, 10.554], [0.8, 4.905, 5.401], [3.148, 2.055, 15.934], [5.225, 3.495, 13.281], [2.794, 7.559, 17.144], [0.868, 6.426, 5.969], [4.768, 0.982, 12.345], [1.425, 3.586, 6.15], [3.498, 0.993, 8.491], [4.831, 1.484, 5.795], [4.603, 10.494, 7.861], [5.166, 9.344, 10.825], [6.742, 6.724, 6.778], [9.913, 8.779, 6.71], [4.023, 2.496, 8.094], [3.468, 0.726, 10.058], [3.041, 2.918, 11.953], [8.671, 1.122, 12.09], [6.345, 5.916, 13.628], [6.857, 8.356, 7.022], [6.598, 7.176, 10.591], [9.636, 5.958, 10.934], [9.67, 3.661, 9.589], [5.018, 5.278, 11.385], [1.055, 6.288, 7.588], [4.134, 2.354, 12.984], [5.088, 5.139, 13.036], [1.317, 7.613, 8.478], [8.485, 9.997, 11.993], [0.813, 2.128, 5.747], [9.939, 9.313, 12.079], [2.126, 0.716, 7.639], [2.51, 5.9, 17.387], [3.054, 8.28, 18.556], [6.137, 9.443, 6.026], [8.744, 3.756, 12.103], [1.315, 7.276, 10.068], [4.066, 10.398, 11.326], [1.409, 4.77, 11.16], [3.341, 1.963, 14.324], [5.452, 5.758, 7.148], [9.343, 2.424, 12.852], [3.242, 7.932, 6.357], [4.287, 6.706, 6.542], [7.372, 4.766, 10.13], [4.372, 2.923, 6.55], [5.309, 5.519, 8.755], [1.556, 3.194, 11.461], [3.677, 5.643, 13.704], [1.547, 2.13, 16.22], [9.251, 3.77, 20.152], [2.564, 3.366, 22.594], [4.314, 4.78, 23.08], [2.216, 1.468, 20.687], [9.504, 0.526, 20.125], [4.314, 10.027, 23.093], [6.068, 5.892, 22.799], [6.134, 9.083, 20.219], [9.563, 3.362, 22.598], [0.814, 4.777, 23.08], [1.417, 5.403, 19.384], [2.092, 0.9, 18.838], [2.564, 0.64, 22.797], [6.699, 5.735, 19.662], [4.313, 8.653, 24.565], [0.908, 2.359, 18.119], [7.81, 3.404, 24.552], [5.493, 0.765, 17.752], [5.32, 4.35, 20.239], [9.565, 2.111, 24.182], [2.563, 8.614, 22.61], [4.311, 3.408, 24.55], [0.815, 10.025, 23.093], [2.421, 3.48, 19.124], [7.972, 9.786, 20.965], [0.809, 10.394, 21.044], [5.977, 7.59, 17.188], [0.279, 2.233, 20.253], [7.816, 4.778, 23.083], [0.814, 6.212, 24.61], [6.17, 0.583, 19.649], [4.315, 0.969, 24.61], [6.061, 3.367, 22.596], [6.062, 8.615, 22.61], [0.444, 4.78, 20.957], [7.964, 5.071, 21.086], [0.815, 0.967, 24.611], [0.817, 3.406, 24.55], [9.785, 9.403, 18.935], [2.564, 7.358, 24.189], [4.137, 1.837, 20.986], [7.82, 6.211, 24.613], [9.564, 0.634, 22.802], [6.066, 0.64, 22.799], [7.918, 4.424, 18.738], [0.02, 4.22, 18.368], [6.886, 0.882, 16.358], [3.297, 5.764, 19.872], [9.566, 5.89, 22.795], [9.562, 8.611, 22.608], [4.314, 6.213, 24.609], [5.935, 2.402, 20.557], [7.813, 10.025, 23.095], [6.065, 2.115, 24.18], [5.53, 9.272, 18.128], [3.214, 7.796, 20.459], [8.102, 2.123, 20.511], [1.218, 7.27, 20.155], [2.565, 2.116, 24.179], [4.242, 9.574, 20.94], [2.563, 5.892, 22.794], [5.568, 5.702, 17.835], [7.239, 7.583, 18.907], [4.16, 4.35, 18.463], [7.815, 0.966, 24.615], [9.566, 7.358, 24.189], [0.814, 8.653, 24.565], [6.066, 7.361, 24.191], [5.337, 2.66, 18.454], [7.81, 8.652, 24.566], [5.223, 7.247, 20.395], [8.183, 2.803, 16.46], [0.467, 2.515, 12.45], [2.67, 7.91, 13.732], [2.159, 4.851, 15.289], [7.113, 8.1, 15.667], [7.582, 9.351, 13.181], [3.687, 3.54, 16.435], [4.164, 7.645, 16.251], [0.902, 10.006, 10.684], [9.611, 1.414, 18.063], [3.896, 0.799, 16.566], [10.312, 9.654, 16.867], [6.048, 9.961, 14.689], [9.513, 7.655, 20.454], [2.789, 9.668, 11.99], [8.148, 7.088, 13.86]]}, "structure_after_r2SCAN": {"cell_angstrom": [10.5, 10.5, 30.0], "elements": "O Si O O O O Si O O O Si O O O Si O O Si O Si O Si O O O Si O Si Si O Si Si O O O O Si O O O O O Si O O O O O Si Si Si Si O O O O O O O O Si O O Si Si Si O O Si O Si O O Hf O Hf Hf Hf Hf O Hf O Hf Hf O O Hf O Hf O Hf O Hf O O Hf O O O Hf O Hf O O O O O O O O O O Hf O O O O O O O O O O O Hf Hf Hf O Hf O O Hf O O O O Hf O Hf O Hf O O O Pb O Pb Pb O O O O Pb O O Pb Pb Pb O Pb", "tags": "0101000010011010010001010111010000100011110111101101010110111110100100111122112212211212121122221111122122211221212221111222122111121211122221211111111111111111", "positions_angstrom": [[2.121, 7.28, 5.385], [6.467, 8.681, 10.114], [10.264, 1.556, 8.12], [1.651, 7.686, 15.924], [2.691, 8.242, 7.875], [8.355, 8.876, 6.94], [4.831, 10.38, 6.269], [0.05, 10.174, 6.159], [9.247, 2.402, 14.409], [6.27, 8.581, 8.508], [0.687, 0.964, 6.896], [1.016, 6.775, 12.714], [1.432, 2.396, 9.99], [10.127, 7.461, 5.756], [0.738, 6.216, 11.265], [0.096, 8.623, 8.172], [5.405, 4.219, 6.535], [6.048, 5.662, 10.21], [1.073, 3.748, 7.725], [0.381, 2.865, 8.879], [3.674, 9.359, 5.69], [8.866, 4.483, 10.696], [3.021, 3.514, 5.862], [7.699, 9.61, 10.606], [0.8, 4.905, 5.401], [3.248, 1.655, 15.676], [5.322, 3.424, 13.184], [2.762, 7.047, 16.934], [0.868, 6.426, 5.969], [4.905, 0.942, 12.204], [1.425, 3.586, 6.15], [3.498, 0.993, 8.491], [4.831, 1.484, 5.795], [4.603, 10.494, 7.861], [5.107, 9.225, 10.798], [6.742, 6.724, 6.778], [9.913, 8.779, 6.71], [4.023, 2.496, 8.094], [3.478, 0.69, 10.04], [3.166, 2.918, 11.79], [8.886, 0.999, 12.112], [6.242, 5.936, 13.604], [6.857, 8.356, 7.022], [6.642, 7.139, 10.572], [9.649, 5.904, 10.94], [9.656, 3.652, 9.553], [4.995, 5.266, 11.355], [1.055, 6.288, 7.588], [4.236, 2.298, 12.821], [5.058, 5.058, 12.998], [1.317, 7.613, 8.478], [8.567, 9.888, 11.999], [0.813, 2.128, 5.747], [9.965, 9.104, 11.939], [2.126, 0.716, 7.639], [2.283, 5.445, 17.156], [2.978, 7.733, 18.37], [6.137, 9.443, 6.026], [8.798, 3.648, 12.074], [1.311, 7.267, 10.066], [4.077, 10.348, 11.304], [1.453, 4.758, 11.065], [3.344, 1.846, 14.074], [5.452, 5.758, 7.148], [9.47, 2.36, 12.851], [3.242, 7.932, 6.357], [4.287, 6.706, 6.542], [7.366, 4.722, 10.171], [4.372, 2.923, 6.55], [5.309, 5.519, 8.755], [1.648, 3.196, 11.404], [3.606, 5.403, 13.657], [1.667, 1.588, 16.021], [9.431, 3.037, 19.963], [2.72, 2.608, 22.383], [4.471, 4.022, 22.869], [2.438, 0.703, 20.523], [9.678, -0.225, 19.984], [4.47, 9.27, 22.882], [6.225, 5.134, 22.589], [6.25, 8.414, 20.018], [9.719, 2.605, 22.387], [0.97, 4.02, 22.869], [1.52, 4.727, 19.127], [2.496, 0.295, 18.626], [2.72, -0.118, 22.586], [6.828, 5.069, 19.477], [4.469, 7.896, 24.354], [1.127, 1.634, 17.945], [7.966, 2.647, 24.342], [5.401, 0.079, 17.623], [5.448, 3.696, 20.068], [9.721, 1.354, 23.971], [2.72, 7.856, 22.399], [4.467, 2.65, 24.34], [0.971, 9.268, 22.882], [2.545, 2.875, 18.88], [8.104, 9.069, 20.769], [1.001, 9.63, 20.822], [6.045, 6.955, 17.012], [0.49, 1.473, 20.034], [7.972, 4.02, 22.872], [0.97, 5.454, 24.4], [6.271, -0.096, 19.458], [4.471, 0.211, 24.399], [6.217, 2.61, 22.385], [6.218, 7.858, 22.399], [0.588, 4.051, 20.735], [8.086, 4.298, 20.87], [0.971, 0.21, 24.401], [0.973, 2.649, 24.34], [9.867, 8.65, 18.787], [2.721, 6.601, 23.978], [4.326, 1.183, 20.832], [7.976, 5.454, 24.402], [9.72, -0.123, 22.591], [6.222, -0.117, 22.588], [8.046, 3.723, 18.529], [0.12, 3.44, 18.173], [6.885, 0.152, 16.332], [3.408, 5.148, 19.548], [9.722, 5.132, 22.584], [9.718, 7.854, 22.398], [4.47, 5.455, 24.398], [6.112, 1.73, 20.347], [7.969, 9.268, 22.884], [6.221, 1.358, 23.97], [5.509, 8.587, 17.981], [3.295, 7.132, 20.235], [8.286, 1.38, 20.272], [1.314, 6.547, 20.05], [2.721, 1.359, 23.968], [4.343, 8.907, 20.734], [2.719, 5.134, 22.584], [5.714, 5.037, 17.646], [7.335, 6.936, 18.697], [4.317, 3.687, 18.28], [7.971, 0.209, 24.404], [9.722, 6.6, 23.978], [0.971, 7.896, 24.354], [6.222, 6.603, 23.98], [5.461, 1.993, 18.274], [7.966, 7.894, 24.356], [5.326, 6.576, 20.169], [8.252, 2.205, 16.536], [0.594, 2.531, 12.442], [2.753, 7.721, 13.782], [2.078, 4.398, 15.086], [7.245, 7.677, 15.614], [7.754, 9.219, 13.234], [3.756, 3.097, 16.286], [4.208, 7.018, 16.146], [0.949, 10.031, 10.721], [9.838, 0.6, 17.849], [4.054, 0.359, 16.132], [9.911, 9.036, 16.681], [6.014, 9.452, 14.598], [9.622, 6.883, 20.288], [2.787, 9.719, 12.016], [8.223, 6.857, 13.698]]}, "run_times": ["melt and quench of 2 cells with the learned potential PET-MAD, 64 runs (160 atoms): 1,930 to 5,071 s each on 4 vCPUs (AMD EPYC, Intel Xeon).", "r²SCAN relaxation, 128 runs (160 atoms): 90 to 915 s each on 16 vCPUs (AMD EPYC, Intel Xeon).", "HSE06 single point, 4 runs (160 atoms): 415 to 471 s each on 16 vCPUs (AMD EPYC)."]}